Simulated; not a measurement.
{"formula": "CsZnAsTe3", "space_group": "P2_1/m", "property": "orbital make-up of the electronic states", "method": {"name": "r²SCAN+rVV10, with Löwdin's projections of the states", "program": "our DFT code", "known_error": "In our tests on 61 crystals, our DFT code and VASP agreed within 0.05 eV on a centre and 1 point on a share nine times in ten, but another choice of orbitals often changes a share by 10 to 60% of itself, and typically moves a centre by 0.1 eV, or by 0.3 for an early metal's d and 0.7 for a metal's p."}, "notes": ["Our DFT code projects the states on free atoms' orbitals, made orthogonal by Löwdin's method, and our own script averages over energy, so counts and shares are approximate.", "A shell's centre is the mean energy of the middle 80% of its filled states, over all its element's atoms, and its marks are the means around their 10% and 90% points. Its count includes its share of the bonds, so a formally empty shell has one too.", "In our tests against measurement (in arXiv:1505.05245 and arXiv:2007.11150), r²SCAN put the d states of Zn and Cd 1.6 to 3.2 eV too high.", "Energies are from the valence-band top, and states are counted down to −17 eV. A shell may have gaps between its marks, so its centre is a mean and needn't be a level. Weight in a distant band can pull a mark far out, and the centre too.", "The shares of the highest filled and the lowest empty state are means over any states that are degenerate with them. Those within 0.3 eV can differ, since a flatter band nearby can outweigh that state.", "The rest of the states lies in shells that aren't named, such as most elements' outer s, or in no orbital, as between the atoms. Most metals' empty p shells aren't projected on, so their neighbours' counts and shares take in part of that weight.", "The empty d shell of Cs isn't projected on, so the other atoms' shares take in part of that weight.", "These states are calculated without spin–orbit coupling, which would split Cs 5p and Te 5p.", "The remaining notes are on the crystal's structure and ground state.", "The gap in r²SCAN+rVV10 is typically 20 to 30% too narrow, by our tests."], "values": {"filled_shells": {"Cs 5p": {"electrons_per_atom": 6.0, "centre_eV": -8.67, "lower_mark_eV": -9.0, "upper_mark_eV": -8.5}, "Zn 3d": {"electrons_per_atom": 10.0, "centre_eV": -6.65, "lower_mark_eV": -6.8, "upper_mark_eV": -6.5}, "As 4s": {"electrons_per_atom": 1.9, "centre_eV": -10.06, "lower_mark_eV": -13.0, "upper_mark_eV": -2.2}, "As 4p": {"electrons_per_atom": 2.9, "centre_eV": -3.68, "lower_mark_eV": -8.9, "upper_mark_eV": -1.8}, "Te 5s": {"electrons_per_atom": 1.9, "centre_eV": -10.46, "lower_mark_eV": -12.0, "upper_mark_eV": -6.9}, "Te 5p": {"electrons_per_atom": 4.6, "centre_eV": -1.87, "lower_mark_eV": -4.8, "upper_mark_eV": -0.4}}, "shares_within_0.3_eV_of_the_valence_band_top_percent": {"Te 5p": 86, "As 4s": 8, "As 4p": 2, "Zn 3d": 1, "the rest": 3}, "shares_within_0.3_eV_of_the_conduction_band_bottom_percent": {"As 4p": 46, "Te 5p": 36, "Te 5s": 7, "the rest": 10}, "shares_of_the_highest_filled_state_percent": {"Te 5p": 85, "As 4s": 10, "As 4p": 1, "the rest": 3}, "shares_of_the_lowest_empty_state_percent": {"As 4p": 50, "Te 5p": 28, "Te 5s": 11, "the rest": 11}}, "structure": {"cell": {"a": 9.846, "b": 4.279, "c": 10.689, "beta": 111.96}, "sites": [["Cs", "2e", 0.2182, 0.25, 0.2605], ["Zn", "2e", 0.0817, 0.25, 0.6166], ["As", "2e", 0.6671, 0.25, 0.118], ["Te", "2e", 0.1314, 0.25, 0.8774], ["Te", "2e", 0.5243, 0.25, 0.8527], ["Te", "2e", 0.7946, 0.25, 0.4479]], "relaxed_in": "r²SCAN+rVV10", "starting_structure": "a calculated one from the Alexandria database"}, "ground_state": {"method": "r²SCAN+rVV10", "program": "our DFT code", "energy_above_hull_meV_per_atom": 32, "magnetic_order": "none"}, "notes_on_the_results": {"notes": ["The highest energy at which Cs 5p holds most of the states is −8.40 eV, with no empty range between that and the next filled states."]}, "run_times": {"this_property": ["Our DFT code, r²SCAN+rVV10 single point with density of states (12 atoms, 54 k-points, 468-point k-mesh for the density of states): 77 s on 16 vCPUs (Intel Xeon)."]}}